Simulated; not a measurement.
{"title": "Mn dissolved in Hf", "series": ["Guests in Hf, between the sites", "Guests in Hf, on the host's site", "Mn in elemental metals, between the sites", "Mn in elemental metals, on the host's site"], "method": "Plane-wave PAW DFT in our DFT code, in a neutral periodic cell of the ideal crystal, of fixed size, at 0 K, with no zero-point energy or spin–orbit coupling. The learned potential PET-MAD-S 1.6 proposed starting structures, and gives none of the values. r²SCAN relaxed them with quicker settings: a 2×2×2 k-mesh, a smearing of 0.2 eV, coarser grids, larger cores for a host's late metals, and plane waves that fade out around 390 eV. r²SCAN's energies are single points at those structures, on a 5×5×5 mesh (interpolated from a coarser one) with that cutoff at 510 eV and a search for lower electronic and magnetic states, and are extrapolated from a smearing of 0.1 eV to none. PBEsol, RPBE and optB86b-vdW gave single points on the coarse mesh, with spin only where r²SCAN has moments and with those structures stretched to each one's own lattice, and take r²SCAN's correction for the mesh.", "definitions": "A solution energy is that of putting one guest atom in the crystal, and is positive where that costs energy. The guest comes from face-centred cubic Mn (not the measured α phase), begun antiferromagnetic, whose atoms' moments, in μB, are 3.7 in r²SCAN, 0.8 in PBEsol, 2.1 in RPBE and 1.3 in optB86b-vdW. A removed host atom joins the host. A relaxation volume is by how much the defect would swell the crystal at a fixed shape (which the bulk modulus also assumes), from the cell's pressure. The strain energy is roughly what that swelling would take off the solution energy, and hasn't been taken off. A route's highest saddle includes the making of any vacancy, and so is its activation energy in equilibrium, along its easiest direction. Routes and sites that aren't listed aren't compared, and may be lower.", "known_errors": "These solution energies haven't been checked against measurements. Fast diffusers' activation energies in Ti and Zr were on average 24% off the measured ones. That misses our mark for the values. In metals, solutes' activation energies by vacancies were on average 6% off the measured ones, and their differences 74%. That misses our mark for the differences. In tests, a final mesh 1.6 times as dense moved 9 solution energies by 0.03 eV on average (0.9% of their size, and 0.06 eV at most). Cells of twice the size moved 15 solution energies by 0.05 eV on average (1.4% of their size, and 0.19 eV at most). VASP in our DFT code's place moved 9 solution energies by 0.01 eV on average (0.3% of their size, and 0.03 eV at most).", "host": {"name": "Hf", "structure": "hexagonal close-packed", "space_group": "P6_3/mmc (194)", "r²SCAN lattice constants, Å": [3.199, 3.199, 5.047], "r²SCAN bulk modulus, GPa": 110, "supercell": "96 sites, at least 12.79 Å from their images"}, "sites": {"on the Hf site": {"solution energy, eV": {"r²SCAN": 0.24, "PBEsol": 0.86, "RPBE": 0.5, "optB86b-vdW": 0.73}, "agreement": "r²SCAN, PBEsol, RPBE and optB86b-vdW put it from 0.24 to 0.86 eV, a spread of 258% of r²SCAN's value.", "in r²SCAN": {"guest's nearest atoms' distances, Å": {"Hf": [3.09, 3.09, 3.09, 3.09, 3.09, 3.09, 3.17, 3.17, 3.17, 3.17, 3.17, 3.17]}, "guest's moment, μB": 3.97, "relaxation volume, Å³": -6.1, "those distances in the perfect crystal, Å": {"Hf": [3.13, 3.13, 3.13, 3.13, 3.13, 3.13, 3.2, 3.2, 3.2, 3.2, 3.2, 3.2]}, "guest's distance from the site, Å": 0.0, "largest move of a host atom, Å": 0.04, "strain energy of the fixed cell, eV": 0.01, "atoms around the guest (x y z from it, Å)": "Hf 0.00 1.82 -2.50; Hf 0.00 1.82 2.50; Hf -1.58 -0.91 -2.50; Hf -1.58 -0.91 2.50; Hf 1.58 -0.91 -2.50; Hf 1.58 -0.91 2.50; Hf 3.17 0.03 0.00; Hf 1.56 -2.76 0.00; Hf -1.56 -2.76 0.00; Hf 1.61 2.73 0.00; Hf -3.17 0.03 0.00; Hf -1.61 2.73 0.00"}}, "added, as an interstitial": {"solution energy, eV": {"r²SCAN": 2.33, "PBEsol": 1.83, "RPBE": 1.89, "optB86b-vdW": 1.78}, "agreement": "r²SCAN, PBEsol, RPBE and optB86b-vdW put it from 1.78 to 2.33 eV, a spread of 24% of r²SCAN's value.", "in r²SCAN": {"form": "The guest lies off the sites, 2.05 Å from the nearest.", "guest's nearest atoms' distances, Å": {"Hf": [2.4, 2.4, 2.4, 2.52, 2.52, 2.52]}, "guest's moment, μB": 0.0, "relaxation volume, Å³": 15.1, "atoms around the guest (x y z from it, Å)": "Hf -1.85 -1.08 1.09; Hf 0.00 2.14 1.09; Hf 1.86 -1.07 1.08; Hf -1.58 0.91 -1.74; Hf 1.59 0.90 -1.73; Hf 0.01 -1.83 -1.73; Hf -3.16 1.82 0.84; Hf 3.17 1.83 0.85", "strain energy of the fixed cell, eV": 0.04}}}, "compared": {"lowest of these sites": {"r²SCAN": "Hf site", "PBEsol": "Hf site", "RPBE": "Hf site", "optB86b-vdW": "Hf site"}, "each route's highest saddle over the guest on its lowest site, eV": {"as an interstitial": {"r²SCAN": 2.24, "PBEsol": 1.09, "RPBE": 1.57, "optB86b-vdW": 1.21}, "by vacancies": {"r²SCAN": 3.53, "PBEsol": 3.27, "RPBE": 3.11, "optB86b-vdW": 3.2}}, "lowest of these routes": {"r²SCAN": "as an interstitial", "PBEsol": "as an interstitial", "RPBE": "as an interstitial", "optB86b-vdW": "as an interstitial"}}, "run_times": ["r²SCAN relaxation of the perfect supercell, in our DFT code (96 atoms): 105 s on 16 vCPUs (AMD EPYC).", "r²SCAN single points at the full cutoff, on the fine mesh with a search for lower electronic states, and on the coarse mesh, in our DFT code (96 atoms): 1,486 s on 32 vCPUs (AMD EPYC).", "single points in PBEsol, RPBE, optB86b-vdW, in our DFT code (96 atoms): 652 s on 8 vCPUs (AMD EPYC).", "relaxations of a reference crystal or molecule in each functional, in our DFT code, 4 runs (2 atoms): 10 to 33 s each on 8 vCPUs (AMD EPYC).", "a search for single sites' forms with the learned potential PET-MAD-S 1.6, which only proposes structures (96 atoms): 104 s on 4 vCPUs (AMD EPYC).", "r²SCAN relaxations of one site, in our DFT code (96 atoms): 1,473 s on 8 vCPUs (AMD EPYC 9755).", "r²SCAN single points at the full cutoff, on the fine mesh with a search for lower electronic states, and on the coarse mesh, in our DFT code, 7 runs (96 to 97 atoms): 47 to 77 s each on one H100.", "single points in PBEsol, RPBE, optB86b-vdW, in our DFT code, 2 runs (96 to 97 atoms): 51 to 180 s each on one H100.", "a search for forms and paths with the learned potential PET-MAD-S 1.6, which only proposes structures (97 atoms): 537 s on 8 vCPUs (AMD EPYC).", "a stretch of the search for the lowest path, which is many r²SCAN relaxations and elastic bands, in our DFT code (97 atoms): 1,322 s on one H100."]}